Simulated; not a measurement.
{"formula": "Sr3ScAs3", "space_group": "Pnma", "property": "relaxed structure and formation energy", "method": {"name": "r²SCAN+rVV10", "program": "dft"}, "notes": ["A learned potential took the relaxation's first steps, and DFT finished it. No distortion of lower symmetry was looked for, except any that an order of spins or orbitals brings, so the crystal may be unstable against one.", "The hull is built from a list of measured and predicted phases of these elements, in the same method. Most of those were relaxed by a learned potential and then loosely by DFT, which in a few left the potential's cell as it was.", "In our tests the cohesive energies of 22 transition metals missed by 0.4 eV per atom on average, and a compound carries its elements' errors in proportion.", "A label such as Sr1 counts that element's sites, in the structure's order.", "Our list of phases has no other structure of this formula, so none was compared.", "The gap in r²SCAN+rVV10 is typically 20 to 30% too narrow, by our tests."], "values": {"formation_energy_eV_per_atom": -1.446, "energy_above_hull_meV_per_atom": 0, "cohesive_energy_eV_per_atom": 4.19, "band_gap_eV": 1.5, "gap_is_direct": false, "least_direct_gap_eV": 1.69, "density_g_per_cm3": 4.29, "volume_Å3_per_atom": 29.47, "magnetic_order": "none", "dimensions_of_bonding": 3, "is_polar": false, "nearest_neighbours_Å": {"Sc–As": 2.65, "Sr–As": 3.08}, "neighbours": {"Sr1 and Sr3": "6 As at 3.13 to 3.68 Å [SrAs₆ octahedron, uneven bonds, angles 81 to 99°]", "Sr2": "5 As (1 at 3.08, 2 at 3.10 and 2 at 3.22 Å) [SrAs₅ square pyramid]", "Sc": "4 As (2 at 2.65 and 2 at 2.67 Å) [ScAs₄ tetrahedron, angles 100 to 115°]", "As1": "2 Sc at 2.67 Å (115° apart) and 5 Sr at 3.08 to 3.68 Å", "As2": "1 Sc at 2.65 Å and 6 Sr (5 at 3.10 to 3.15 and 1 at 3.62 Å)", "As3": "1 Sc at 2.65 Å and 6 Sr (2 at 3.15, 2 at 3.22 and 2 at 3.32 Å)"}, "shortest_distances_of_other_pairs_Å": {"Sr–Sc": 3.45, "Sr–Sr": 3.72}, "lowest_mixture_of_other_formulas": [{"formula": "Sr3As2", "space_group": "Pnma", "share_of_atoms": 0.714, "formation_energy_eV_per_atom": -1.357, "structure_is_by_analogy": true}, {"formula": "ScAs", "space_group": "Fm-3m", "share_of_atoms": 0.286, "formation_energy_eV_per_atom": -1.612, "structure_is_from": "the Materials Project"}], "energy_above_that_mixture_meV_per_atom": -17}, "structure": {"cell": {"a": 12.827, "b": 4.489, "c": 14.332}, "sites": [["Sr", "4c", 0.0724, 0.25, 0.1], ["Sr", "4c", 0.2698, 0.25, 0.2905], ["Sr", "4c", 0.3496, 0.25, -0.0012], ["Sc", "4c", 0.0502, 0.25, 0.7033], ["As", "4c", 0.0408, 0.25, 0.3555], ["As", "4c", 0.0993, 0.25, 0.8828], ["As", "4c", 0.24, 0.25, 0.6301]], "relaxed_in": "r²SCAN+rVV10", "before_relaxation": {"source": "a guess, made by putting other elements into another crystal's structure, and relaxing or resizing it with learned potentials", "space_group": "Pnma", "cell": {"a": 12.972, "b": 4.507, "c": 14.336}, "sites": [["Sr", "4c", 0.0745, 0.25, 0.1003], ["Sr", "4c", 0.2729, 0.25, 0.2939], ["Sr", "4c", 0.352, 0.25, 0.0018], ["Sc", "4c", 0.0488, 0.25, 0.7031], ["As", "4c", 0.043, 0.25, 0.355], ["As", "4c", 0.0956, 0.25, 0.8831], ["As", "4c", 0.238, 0.25, 0.6308]]}}, "notes_on_the_results": {"notes": ["Through its 6 As, Sr1 shares faces with 2 Sr, edges with 5 Sr and 2 Sc, and corners with 13 Sr (Sr–As–Sr 119 to 158°) and 3 Sc. Through its 5 As, Sr2 shares a face with 1 Sr, edges with 6 Sr and 2 Sc, and corners with 9 Sr (Sr–As–Sr 119 to 158°) and 2 Sc. Through its 6 As, Sr3 shares a face with 1 Sr, edges with 7 Sr and 3 Sc, and corners with 10 Sr (Sr–As–Sr 124 to 157°) and 3 Sc. Through its 4 As, Sc shares edges with 7 Sr, and corners with 8 Sr and 2 Sc (Sc–As–Sc 115°).", "The formation energy is relative to fcc Sr (ferromagnetic in r²SCAN+rVV10, unlike the real metal; the moments lower that metal by about 8 meV per Sr atom), hcp Sc (ferromagnetic in r²SCAN+rVV10, unlike the real metal; the moments lower that metal by about 40 meV per Sc atom) and grey As.", "The relaxed crystal is itself among the listed phases, one built by analogy with a form of Sr₃InP₃.", "No moments survive from a start with parallel spins.", "The band gap is indirect, from a point near k = (0.16, 0, 0.28) to the zone-boundary point k = (0, 0.5, 0.5). The least direct gap lies at a point near k = (0, 0, 0.17). Here k is in the reciprocal axes of the conventional cell."], "on_the_method": {"known_error": "On compounds with a large volume per atom in our tests, it missed measured formation enthalpies by 0.06 eV per atom and volumes by 1.7% on average. Its competing phases and elements may have used any of our builds. Put on one zero, their energies agreed within 0.13 meV per atom in nine of ten, but about one magnetic run in fifty ended in another state."}}, "run_times": {"relaxation_and_ground_state": ["The learned potential PET-MAD, first guess at the structure, which DFT may not use (28 atoms): 11 s on 4 vCPUs (AMD EPYC).", "r²SCAN+rVV10 single point, 2 runs (28 atoms): 17 s (12 k-points, spin-polarised) and 20 s (60 k-points) on 16 vCPUs (AMD EPYC).", "r²SCAN+rVV10 relaxation (28 atoms, 12 k-points, 6 steps): 21 s on 16 vCPUs (AMD EPYC).", "r²SCAN+rVV10 single point with band energies, 3 runs (28 atoms, 12 k-points): from 25 s (bands at 20 k-points) to 41 s (bands at 56 k-points) on 16 vCPUs (AMD EPYC), summing to 1.7 min.", "Together these used 43 vCPU-minutes."]}}